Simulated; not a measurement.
{"formula": "Pb2O(CO3)", "space_group": "P2_12_12_1", "property": "electric field gradients and quadrupole couplings", "method": {"name": "r²SCAN", "program": "dft", "known_error": "In our tests on 74 crystals, 83 quadrupole couplings of various elements lay typically 10% from the measured ones, and within 25% four times in five, though small ones can be far off."}, "notes": ["The gradients are for atoms at rest. Vzz is the tensor's principal value of largest size. A coupling is the size of eQVzz/h, for the isotope's tabulated quadrupole moment Q (Stone, IAEA, INDC(NDS)-0833, 2021). A site's number counts its element's sites in the structure's order.", "Spin–orbit coupling is left out, which can move the gradients at and beside Pb. In our tests it moved some heavy elements' by next to nothing, and Bi's in Bi₂Se₃ by over half.", "We haven't compared a gradient at Pb1 and Pb2 with measurement, so the known error doesn't cover it.", "The remaining notes are on the crystal's structure and ground state.", "The gap in r²SCAN is typically 20 to 30% too narrow, by our tests.", "With spin–orbit coupling a gap in r²SCAN is usually too narrow, so it needn't be nearer the real one than the gap without."], "caution": "Some of these results are doubtful; see the notes after them.", "structure": {"cell": {"a": 5.154, "b": 9.412, "c": 9.29}, "sites": [["Pb", "4a", 0.0116, 0.0479, 0.0745], ["Pb", "4a", 0.0454, 0.2393, 0.6536], ["C", "4a", 0.0093, 0.5037, 0.1069], ["O", "4a", 0.0159, 0.4933, 0.9676], ["O", "4a", 0.0429, 0.8172, 0.0683], ["O", "4a", 0.2072, 0.9997, 0.3264], ["O", "4a", 0.2237, 0.517, 0.1768]], "relaxed_in": "r²SCAN", "starting_structure": "a measured one from the Crystallography Open Database"}, "values": {"sites": {"Pb1": {"Vzz_1e21_V_per_m2": -63.3, "asymmetry": 0.05}, "Pb2": {"Vzz_1e21_V_per_m2": -47.1, "asymmetry": 0.9}, "C": {"Vzz_1e21_V_per_m2": 2.93, "asymmetry": 0.13}, "O1": {"Vzz_1e21_V_per_m2": 11.0, "asymmetry": 0.8, "Vzz_axis": "along c (towards a neighbouring C)", "isotope": "17O", "quadrupole_coupling_size_MHz": 6.81, "highest_NQR_line_MHz": 1.86}, "O2": {"Vzz_1e21_V_per_m2": -5.42, "asymmetry": 0.37, "Vzz_axis": "at 77° to its shortest bond (to Pb)", "isotope": "17O", "quadrupole_coupling_size_MHz": 3.36, "highest_NQR_line_MHz": 0.981}, "O3": {"Vzz_1e21_V_per_m2": 10.5, "asymmetry": 0.85, "Vzz_axis": "towards a neighbouring C", "isotope": "17O", "quadrupole_coupling_size_MHz": 6.5, "highest_NQR_line_MHz": 1.76}, "O4": {"Vzz_1e21_V_per_m2": 10.7, "asymmetry": 0.85, "Vzz_axis": "towards a neighbouring C", "isotope": "17O", "quadrupole_coupling_size_MHz": 6.64, "highest_NQR_line_MHz": 1.8}}}, "ground_state": {"method": "r²SCAN", "program": "dft", "energy_above_hull_meV_per_atom": 0, "magnetic_order": "none"}, "notes_on_the_results": {"notes": ["By Löwdin's projections, O1's p orbital along the axis of Vzz holds 1.43 electrons, and the two across it 1.71 each on average; O3's p orbital along the axis of Vzz holds 1.44 electrons, and the two across it 1.70 each on average; O4's p orbital along the axis of Vzz holds 1.43 electrons, and the two across it 1.71 each on average. These counts move charge from anions to cations, so they compare only between sites with like neighbours, and to about 0.03 electron. In our tests such counts followed large changes of a gradient, but not always those of about 10%.", "Where the asymmetry is near 1, Vzz's sign and axis say little."]}, "run_times": {"this_property": ["r²SCAN single point with electric field gradients (28 atoms, 90 k-points): 16 s on 16 vCPUs (AMD EPYC).", "r²SCAN single point (28 atoms, 90 k-points): 22 s on 16 vCPUs (AMD EPYC).", "Together these used 10 vCPU-minutes."]}}